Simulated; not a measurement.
{"formula": "LaCuO3", "space_group": "Pbcm", "property": "effective masses", "method": {"name": "r²SCAN without spin–orbit coupling or phonons, as the bare bands' conductivity masses, averaged over each edge's carriers at 300 K", "program": "The DFT code and BoltzTraP2 26.3.1"}, "notes": ["A carrier's mass is the harmonic mean over directions.", "The distance to the next band is the least at one k-point, among the states within 0.1 eV of the edge.", "Coordinates of k are in the reciprocal axes of the conventional cell.", "The remaining notes are on the crystal's structure and ground state.", "In our tests on oxides and fluorides of Cu or Ag that is beyond divalent, the gap in r²SCAN was typically 45 to 65% narrower than HSE06's, which may itself be too wide."], "caution": "Some of these results are doubtful; see the notes after them.", "structure": {"cell": {"a": 4.028, "b": 12.725, "c": 5.422}, "sites": [["La", "4d", 0.2406, 0.0858, 0.25], ["Cu", "4d", 0.4008, 0.826, 0.25], ["O", "4c", 0.3856, 0.25, 0], ["O", "8e", 0.2464, 0.5848, 0.5175]], "relaxed_in": "r²SCAN", "starting_structure": "a calculated one from the Alexandria database"}, "values": {"electron_mass_mₑ": 2.8, "electron_masses_by_direction_mₑ": {"along c": 1.4, "along a": 4.4, "along b": 9.4}, "electron_density_of_states_mass_mₑ": 5.4, "effective_density_of_conduction_states_at_300_K_per_cm3": 3.1e+20, "conduction_bottom_at": "near k = (0, 0, 0.33)", "distance_to_the_next_conduction_band_eV": 0.0, "hole_mass_mₑ": 3.8, "hole_masses_by_direction_mₑ": {"along c": 2.1, "along b": 4.8, "along a": 9.5}, "hole_density_of_states_mass_mₑ": 4.8, "effective_density_of_valence_states_at_300_K_per_cm3": 2.6e+20, "valence_top_at": "zone-boundary point k = (0.5, 0, 0)", "distance_to_the_next_valence_band_eV": 0.0}, "ground_state": {"method": "r²SCAN", "program": "dft", "energy_above_hull_meV_per_atom": 23, "magnetic_order": "none"}, "notes_on_the_results": {"notes": ["HSE06 puts the valence top at Γ, so the holes' masses may differ from these.", "The gap of these bands, 1.20 eV, is well under HSE06's with spin–orbit coupling, 2.37, but HSE06 can overstate the gaps of such compounds, so either may be the nearer.", "The remaining notes are on the crystal's structure and ground state.", "The crystal lies 23 meV per atom above another structure of this formula, a measured one (COD 1551940) in space group R-3c."], "on_the_method": {"known_error": "We have no test on bands as narrow as its holes', whose masses depend strongly on the functional, and whose real carriers often hop as small polarons."}}, "run_times": {"this_property": ["r²SCAN single point with band energies, 6 runs (20 atoms, 40 k-points): from 12 s (bands at 48 k-points) to 23 s (bands at 320 k-points) on 16 vCPUs (AMD EPYC), summing to 1.8 min.", "BoltzTraP2, band interpolation and Boltzmann transport (20 atoms, 12 bands, 774 irreducible k-points): 32 s on 4 vCPUs (AMD EPYC).", "Together these used 31 vCPU-minutes."]}}